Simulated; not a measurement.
{"formula": "YCu3O2(SeO3)2Cl", "space_group": "Pmmn", "property": "infrared spectrum", "method": {"name": "r²SCAN, from the harmonic vibrations at Γ and the Born charges, with those charges from Berry phases, and with the electronic permittivity in HSE06", "program": "dft", "known_error": "In our tests of r²SCAN on 200 measured infrared and Raman lines of 41 crystals, half of the frequencies were within 1.6% and nine in ten within 7%, soft ones worst, but no intensity was compared with a measurement; none of those tests was on a magnet."}, "notes": ["In our tests HSE06's electronic permittivity was 5% below the measured one in MnO, and 7 to 25% below PBEsol+U's in four oxides.", "By symmetry, the optical modes are 12Ag + 6B1g + 9B2g + 12B3g, seen in Raman spectra alone; 14B1u + 14B2u + 11B3u, seen in infrared spectra alone; and 9Au, seen in neither.", "Only a few kinds of bond are examined in naming a mode's motion, so it may also stretch others.", "The lines are at their harmonic, transverse frequencies. Stability away from Γ wasn't calculated. Intensities are areas, averaged over directions and for a mole of the formula as it's written. A relative one has the largest as 100, and is null where symmetry forbids the line. Brackets give the direction of the field that is absorbed. Only the main shares of the kinetic energy are given.", "The remaining notes are on the crystal's structure and ground state.", "r²SCAN can choose the wrong magnetic order, or give one to a crystal that really has none."], "caution": "Some of these results are doubtful; see the notes after them.", "structure": {"origin_choice": 2, "cell": {"a": 6.291, "b": 9.458, "c": 6.99}, "sites": [["Y", "2a", 0.25, 0.25, 0.2646], ["Cu", "2a", 0.25, 0.25, 0.795], ["Cu", "4c", 0, 0, 0], ["Se", "4e", 0.25, 0.5601, 0.591], ["Cl", "2b", 0.25, 0.75, 0.1437], ["O", "4e", 0.25, 0.1114, 0.9955], ["O", "4e", 0.25, 0.1199, 0.5753], ["O", "8g", 0.0384, 0.5877, 0.7396]], "relaxed_in": "r²SCAN", "starting_structure": "a calculated one from the Materials Project"}, "values": {"infrared_active_lines": 39, "strongest_line_cm-1": 684, "its_intensity_km_per_mol": 1191, "total_intensity_km_per_mol": 6670, "highest_polar_longitudinal_frequency_cm-1": 825, "lines": [{"frequency_cm-1": 27, "symmetry": "B3u (∥ a)", "relative_intensity": 11, "raman_active": false, "kinetic_energy": "Cl 71%, Cu 29%"}, {"frequency_cm-1": 42, "symmetry": "Au", "relative_intensity": null, "raman_active": false, "kinetic_energy": "Cu 68%, Se 17%"}, {"frequency_cm-1": 43, "symmetry": "B2g", "relative_intensity": null, "raman_active": true, "kinetic_energy": "Cl 84%"}, {"frequency_cm-1": 50, "symmetry": "B2u (∥ b)", "relative_intensity": 11, "raman_active": false, "kinetic_energy": "Cl 65%, Cu 33%"}, {"frequency_cm-1": 66, "symmetry": "B1g", "relative_intensity": null, "raman_active": true, "kinetic_energy": "O 100%"}, {"frequency_cm-1": 70, "symmetry": "B3u (∥ a)", "relative_intensity": 0, "raman_active": false, "kinetic_energy": "Cu 89%"}, {"frequency_cm-1": 80, "symmetry": "B3g", "relative_intensity": null, "raman_active": true, "kinetic_energy": "Se 55%, O 29%"}, {"frequency_cm-1": 83, "symmetry": "B2u (∥ b)", "relative_intensity": 1, "raman_active": false, "kinetic_energy": "Se 40%, Cu 31%, O 20%"}, {"frequency_cm-1": 88, "symmetry": "B3g", "relative_intensity": null, "raman_active": true, "kinetic_energy": "Cl 87%"}, {"frequency_cm-1": 93, "symmetry": "B2g", "relative_intensity": null, "raman_active": true, "kinetic_energy": "Cu 55%, O 38%"}, {"frequency_cm-1": 105, "symmetry": "Ag", "relative_intensity": null, "raman_active": true, "kinetic_energy": "Cl 71%"}, {"frequency_cm-1": 107, "symmetry": "B2g", "relative_intensity": null, "raman_active": true, "kinetic_energy": "Y 49%, Se 34%, O 16%"}, {"frequency_cm-1": 112, "symmetry": "Au", "relative_intensity": null, "raman_active": false, "kinetic_energy": "Cu 50%, Se 38%"}, {"frequency_cm-1": 113, "symmetry": "B1u (∥ c)", "relative_intensity": 8, "raman_active": false, "kinetic_energy": "Cl 89%"}, {"frequency_cm-1": 115, "symmetry": "Ag", "relative_intensity": null, "raman_active": true, "kinetic_energy": "Y 46%, Cl 23%, Cu 19%"}, {"frequency_cm-1": 120, "symmetry": "B3u (∥ a)", "relative_intensity": 3, "raman_active": false, "kinetic_energy": "Cu 45%, Y 34%"}, {"frequency_cm-1": 125, "symmetry": "B2u (∥ b)", "relative_intensity": 2, "raman_active": false, "kinetic_energy": "Cu 41%, Se 19%, Cl 18%"}, {"frequency_cm-1": 128, "symmetry": "B1u (∥ c)", "relative_intensity": 2, "raman_active": false, "kinetic_energy": "Cu 75%, Y 20%"}, {"frequency_cm-1": 133, "symmetry": "Au", "relative_intensity": null, "raman_active": false, "kinetic_energy": "O 68%, Cu 32%"}, {"frequency_cm-1": 138, "symmetry": "B1g", "relative_intensity": null, "raman_active": true, "kinetic_energy": "Se 67%, O 33%"}, {"frequency_cm-1": 143, "symmetry": "B3u (∥ a)", "relative_intensity": 0, "raman_active": false, "kinetic_energy": "Cu 52%, Se 20%, O 18%"}, {"frequency_cm-1": 147, "symmetry": "B2g", "relative_intensity": null, "raman_active": true, "kinetic_energy": "O 48%, Cu 31%"}, {"frequency_cm-1": 156, "symmetry": "B2u (∥ b)", "relative_intensity": 8, "raman_active": false, "kinetic_energy": "Y 44%, Se 28%, Cu 18%"}, {"frequency_cm-1": 159, "symmetry": "B1u (∥ c)", "relative_intensity": 4, "raman_active": false, "kinetic_energy": "Y 42%, Cu 29%, Se 19%"}, {"frequency_cm-1": 161, "symmetry": "B3g", "relative_intensity": null, "raman_active": true, "kinetic_energy": "Se 63%, O 19%"}, {"frequency_cm-1": 167, "symmetry": "Ag", "relative_intensity": null, "raman_active": true, "kinetic_energy": "Se 63%, O 21%"}, {"frequency_cm-1": 174, "symmetry": "B1u (∥ c)", "relative_intensity": 0, "raman_active": false, "kinetic_energy": "Se 52%, Cu 28%, O 17%"}, {"frequency_cm-1": 176, "symmetry": "B3g", "relative_intensity": null, "raman_active": true, "kinetic_energy": "Y 84%"}, {"frequency_cm-1": 182, "symmetry": "Au", "relative_intensity": null, "raman_active": false, "kinetic_energy": "O 55%, Cu 45%"}, {"frequency_cm-1": 190, "symmetry": "Ag", "relative_intensity": null, "raman_active": true, "kinetic_energy": "Se 57%, O 17%, Cu 16%"}, {"frequency_cm-1": 192, "symmetry": "Au", "relative_intensity": null, "raman_active": false, "kinetic_energy": "Cu 52%, O 38%"}, {"frequency_cm-1": 192, "symmetry": "B2u (∥ b)", "relative_intensity": 8, "raman_active": false, "kinetic_energy": "Cu 56%, O 38%"}, {"frequency_cm-1": 193, "symmetry": "B2g", "relative_intensity": null, "raman_active": true, "kinetic_energy": "Y 46%, O 33%, Se 21%"}, {"frequency_cm-1": 194, "symmetry": "B3u (∥ a)", "relative_intensity": 0, "raman_active": false, "kinetic_energy": "Cu 74%, O 19%"}, {"frequency_cm-1": 208, "symmetry": "B3u (∥ a)", "relative_intensity": 21, "raman_active": false, "kinetic_energy": "O 61%, Y 23%"}, {"frequency_cm-1": 210, "symmetry": "B1u (∥ c)", "relative_intensity": 6, "raman_active": false, "kinetic_energy": "Cu 54%, O 25%, Se 16%"}, {"frequency_cm-1": 213, "symmetry": "B3u (∥ a)", "relative_intensity": 13, "raman_active": false, "kinetic_energy": "O 65%, Cu 19%"}, {"frequency_cm-1": 218, "symmetry": "B3g", "relative_intensity": null, "raman_active": true, "kinetic_energy": "Cu 48%, O 39%"}, {"frequency_cm-1": 238, "symmetry": "Ag", "relative_intensity": null, "raman_active": true, "kinetic_energy": "O 32%, Cu 27%, Y 22%"}, {"frequency_cm-1": 249, "symmetry": "B2u (∥ b)", "relative_intensity": 8, "raman_active": false, "kinetic_energy": "Cu 42%, O 28%, Se 16%"}, {"frequency_cm-1": 266, "symmetry": "B1u (∥ c)", "relative_intensity": 8, "raman_active": false, "kinetic_energy": "Cu 59%, Se 29%"}, {"frequency_cm-1": 281, "symmetry": "B2u (∥ b)", "relative_intensity": 4, "raman_active": false, "kinetic_energy": "Cu 45%, O 36%, Se 17%"}, {"frequency_cm-1": 291, "symmetry": "B3g", "relative_intensity": null, "raman_active": true, "kinetic_energy": "O 56%, Se 23%"}, {"frequency_cm-1": 294, "symmetry": "Au", "relative_intensity": null, "raman_active": false, "kinetic_energy": "O 55%, Cu 28%, Se 17%"}, {"frequency_cm-1": 297, "symmetry": "B1u (∥ c)", "relative_intensity": 8, "raman_active": false, "kinetic_energy": "Cu 58%, O 23%"}, {"frequency_cm-1": 302, "symmetry": "B3u (∥ a)", "relative_intensity": 3, "raman_active": false, "kinetic_energy": "O 51%, Cu 29%, Se 17%"}, {"frequency_cm-1": 312, "symmetry": "B1g", "relative_intensity": null, "raman_active": true, "kinetic_energy": "O 96%"}, {"frequency_cm-1": 313, "symmetry": "B2u (∥ b)", "relative_intensity": 3, "raman_active": false, "kinetic_energy": "Cu 69%, O 19%"}, {"frequency_cm-1": 325, "symmetry": "B2g", "relative_intensity": null, "raman_active": true, "kinetic_energy": "O 94%"}, {"frequency_cm-1": 333, "symmetry": "Ag", "relative_intensity": null, "raman_active": true, "kinetic_energy": "O 69%, Se 18%"}, {"frequency_cm-1": 343, "symmetry": "B1u (∥ c)", "relative_intensity": 2, "raman_active": false, "kinetic_energy": "O 62%, Cu 24%"}, {"frequency_cm-1": 363, "symmetry": "B3g", "relative_intensity": null, "raman_active": true, "kinetic_energy": "O 96%"}, {"frequency_cm-1": 378, "symmetry": "B1g", "relative_intensity": null, "raman_active": true, "kinetic_energy": "O 89%"}, {"frequency_cm-1": 388, "symmetry": "Ag", "relative_intensity": null, "raman_active": true, "kinetic_energy": "O 93%"}, {"frequency_cm-1": 393, "symmetry": "B2g", "relative_intensity": null, "raman_active": true, "kinetic_energy": "O 90%"}, {"frequency_cm-1": 406, "symmetry": "B3g", "relative_intensity": null, "raman_active": true, "kinetic_energy": "O 98%"}, {"frequency_cm-1": 412, "symmetry": "Au", "relative_intensity": null, "raman_active": false, "kinetic_energy": "O 92%"}, {"frequency_cm-1": 424, "symmetry": "B2u (∥ b)", "relative_intensity": 0, "raman_active": false, "kinetic_energy": "O 99%"}, {"frequency_cm-1": 426, "symmetry": "B3u (∥ a)", "relative_intensity": 0, "raman_active": false, "kinetic_energy": "O 93%"}, {"frequency_cm-1": 455, "symmetry": "B1u (∥ c)", "relative_intensity": 1, "raman_active": false, "kinetic_energy": "O 90%"}, {"frequency_cm-1": 457, "symmetry": "B2u (∥ b)", "relative_intensity": 8, "raman_active": false, "kinetic_energy": "O 81%, Cu 15%"}, {"frequency_cm-1": 462, "symmetry": "Ag", "relative_intensity": null, "raman_active": true, "kinetic_energy": "O 86%"}, {"frequency_cm-1": 501, "symmetry": "B3g", "relative_intensity": null, "raman_active": true, "kinetic_energy": "O 85%"}, {"frequency_cm-1": 503, "symmetry": "B1u (∥ c)", "relative_intensity": 64, "raman_active": false, "kinetic_energy": "O 81%"}, {"frequency_cm-1": 512, "symmetry": "B1g", "relative_intensity": null, "raman_active": true, "kinetic_energy": "O 97%"}, {"frequency_cm-1": 519, "symmetry": "B2u (∥ b)", "relative_intensity": 0, "raman_active": false, "kinetic_energy": "O 86%"}, {"frequency_cm-1": 527, "symmetry": "B2g", "relative_intensity": null, "raman_active": true, "kinetic_energy": "O 97%"}, {"frequency_cm-1": 539, "symmetry": "B1u (∥ c)", "relative_intensity": 7, "raman_active": false, "kinetic_energy": "O 91%"}, {"frequency_cm-1": 540, "symmetry": "B2u (∥ b)", "relative_intensity": 40, "raman_active": false, "kinetic_energy": "O 83%, Cu 15%"}, {"frequency_cm-1": 542, "symmetry": "B3g", "relative_intensity": null, "raman_active": true, "kinetic_energy": "O 89%"}, {"frequency_cm-1": 548, "symmetry": "Ag", "relative_intensity": null, "raman_active": true, "kinetic_energy": "O 93%"}, {"frequency_cm-1": 578, "symmetry": "Ag", "relative_intensity": null, "raman_active": true, "kinetic_energy": "O 94%"}, {"frequency_cm-1": 579, "symmetry": "Au", "relative_intensity": null, "raman_active": false, "kinetic_energy": "O 79%, Cu 20%"}, {"frequency_cm-1": 590, "symmetry": "B3u (∥ a)", "relative_intensity": 82, "raman_active": false, "kinetic_energy": "O 80%, Cu 18%"}, {"frequency_cm-1": 614, "symmetry": "B1u (∥ c)", "relative_intensity": 0, "raman_active": false, "kinetic_energy": "O 88%"}, {"frequency_cm-1": 684, "symmetry": "B2u (∥ b)", "relative_intensity": 100, "raman_active": false, "kinetic_energy": "O 81%, Se 19%", "motion": "stretches Se–O"}, {"frequency_cm-1": 688, "symmetry": "B3g", "relative_intensity": null, "raman_active": true, "kinetic_energy": "O 83%, Se 17%", "motion": "stretches Se–O"}, {"frequency_cm-1": 704, "symmetry": "B3u (∥ a)", "relative_intensity": 95, "raman_active": false, "kinetic_energy": "O 85%, Se 15%", "motion": "stretches Se–O"}, {"frequency_cm-1": 705, "symmetry": "Au", "relative_intensity": null, "raman_active": false, "kinetic_energy": "O 85%", "motion": "stretches Se–O"}, {"frequency_cm-1": 718, "symmetry": "B2g", "relative_intensity": null, "raman_active": true, "kinetic_energy": "O 84%, Se 16%", "motion": "stretches Se–O"}, {"frequency_cm-1": 719, "symmetry": "B1g", "relative_intensity": null, "raman_active": true, "kinetic_energy": "O 84%, Se 16%", "motion": "stretches Se–O"}, {"frequency_cm-1": 748, "symmetry": "Ag", "relative_intensity": null, "raman_active": true, "kinetic_energy": "O 86%", "motion": "stretches Se–O"}, {"frequency_cm-1": 780, "symmetry": "B1u (∥ c)", "relative_intensity": 23, "raman_active": false, "kinetic_energy": "O 86%", "motion": "stretches Se–O"}, {"frequency_cm-1": 792, "symmetry": "B3g", "relative_intensity": null, "raman_active": true, "kinetic_energy": "O 92%", "motion": "stretches Se–O"}, {"frequency_cm-1": 795, "symmetry": "B2u (∥ b)", "relative_intensity": 1, "raman_active": false, "kinetic_energy": "O 92%", "motion": "stretches Se–O"}, {"frequency_cm-1": 817, "symmetry": "Ag", "relative_intensity": null, "raman_active": true, "kinetic_energy": "O 93%", "motion": "stretches Se–O"}, {"frequency_cm-1": 821, "symmetry": "B1u (∥ c)", "relative_intensity": 4, "raman_active": false, "kinetic_energy": "O 92%", "motion": "stretches Se–O"}]}, "ground_state": {"method": "r²SCAN", "program": "dft", "energy_above_hull_meV_per_atom": 0, "magnetic_order": "ferromagnetic", "kind_of_order_is_decided_in_this_method": false}, "notes_on_the_results": {"notes": ["Those differ slightly, which adds to the error of any difference between the runs, and can by itself fail a check.", "The second strongest line, at 704 cm⁻¹, is 95% as strong as the strongest, so a small error could make them change places.", "The Born charges, as means over directions and each element's atoms, are 4.33 for Y, 1.77 for Cu, 2.61 for Se, −1.52 for Cl and −1.67 for O. A line's dipole needn't follow from the mean Born charges, since their principal values run from 1.25 to 2.18 for Cu, from 1.30 to 3.40 for Se, from −1.71 to −1.16 for Cl and from −2.76 to −0.97 for O.", "The polar mode at 27 cm⁻¹ is so soft that a small error in the forces would move it far.", "The remaining notes are on the crystal's structure and ground state.", "The magnetic order is undecided, since the lowest states are too close to rank with confidence.", "The gap depends on the order: in r²SCAN and on the same k-points, another state, with opposed spins and no net moment, has a gap that is 0.11 eV wider.", "Without a U, the gap in r²SCAN of a compound with moments on an open d shell can be several times too narrow."]}, "run_times": {"this_property": ["r²SCAN finite-difference Γ-point phonons with their ground state (30 atoms, 72 k-points, spin-polarised): 21 min on 16 vCPUs (Intel Xeon).", "r²SCAN single point with Berry-phase polarisation, 31 runs (30 atoms, 144 k-points, spin-polarised): 57 s to 5.2 min each on 16 vCPUs, summing to 72 min.", "HSE06 single point (30 atoms, 24 k-points, spin-polarised): 2.4 min on 16 vCPUs (Intel Xeon).", "HSE06 DFPT permittivity and Born charges with their ground state (30 atoms, 24 k-points, further k-points of its own for the field's response, spin-polarised): 18 min on 32 vCPUs (Intel Xeon).", "r²SCAN finite-difference Γ-point phonons with their ground state (30 atoms, 240 k-points, spin-polarised): 2.2 h on 16 vCPUs (Intel Xeon).", "Together these used 71 vCPU-hours."]}}